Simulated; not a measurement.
{"formula": "HgGa4As4Se", "space_group": "R3m", "property": "shifts of the vibrations at Γ with pressure", "method": {"name": "harmonic modes at Γ, from force constants by displacements in r²SCAN+rVV10, in cells with 2% less and more volume, with the shape and atoms relaxed", "program": "The DFT code, with our own scripts for the modes and their slopes", "known_error": "In our tests on 14 insulators without moments, half of 62 measured slopes, all under 10 cm⁻¹ per GPa, were met within 0.4, and nine in ten within 1.1."}, "notes": ["A Grüneisen parameter is −d ln ν/d ln V, and a slope is that times the frequency over the bulk modulus, both at zero pressure and 0 K.", "Under 50 cm⁻¹ neither a Grüneisen parameter nor a slope counts as a value, since a small error in the forces can change them much.", "In our tests, two codes' Grüneisen parameters differed by up to 0.15 for lines above 170 cm⁻¹, and mostly by up to 0.4 for those from 90 to 150, and none under 90 was compared. For a line near 90 cm⁻¹ that pressure softens fast, they were −5.9 and −4.4.", "Polar modes are taken at their transverse frequencies.", "The values leave out spin–orbit coupling.", "The remaining notes are on the crystal's structure and ground state.", "Without spin–orbit coupling, a narrow gap in r²SCAN+rVV10 of a compound of Sb, Te, Hg or Tl can be too wide as well as too narrow.", "With spin–orbit coupling a gap in r²SCAN+rVV10 is usually too narrow, so it needn't be nearer the real one than the gap without."], "caution": "Some of these results are doubtful; see the notes after them.", "values": {"highest_mode_slope_cm-1_per_GPa": 4.3, "highest_mode_gruneisen_parameter": 1.08, "least_gruneisen_parameter_of_modes_from_50_cm-1": -0.9, "modes": [{"frequency_cm-1": 22, "symmetry": "E", "allowed_in": "Raman and infrared", "gruneisen_parameter": null, "slope_cm-1_per_GPa": null, "kinetic_energy_and_motion": "Hg 59%, As 16%, Ga 16%"}, {"frequency_cm-1": 40, "symmetry": "E", "allowed_in": "Raman and infrared", "gruneisen_parameter": null, "slope_cm-1_per_GPa": null, "kinetic_energy_and_motion": "As 50%, Ga 50%"}, {"frequency_cm-1": 51, "symmetry": "E", "allowed_in": "Raman and infrared", "gruneisen_parameter": -0.7, "slope_cm-1_per_GPa": -0.5, "kinetic_energy_and_motion": "Ga 50%, As 49%"}, {"frequency_cm-1": 60, "symmetry": "E", "allowed_in": "Raman and infrared", "gruneisen_parameter": -0.9, "slope_cm-1_per_GPa": -0.8, "kinetic_energy_and_motion": "Ga 51%, As 49%"}, {"frequency_cm-1": 87, "symmetry": "A1", "allowed_in": "Raman and infrared", "gruneisen_parameter": 1.2, "slope_cm-1_per_GPa": 1.5, "kinetic_energy_and_motion": "Hg 45%, As 32%, Ga 22%"}, {"frequency_cm-1": 102, "symmetry": "A1", "allowed_in": "Raman and infrared", "gruneisen_parameter": 1.2, "slope_cm-1_per_GPa": 1.8, "kinetic_energy_and_motion": "Ga 46%, As 37%, Se 16%"}, {"frequency_cm-1": 132, "symmetry": "E", "allowed_in": "Raman and infrared", "gruneisen_parameter": 1.4, "slope_cm-1_per_GPa": 2.7, "kinetic_energy_and_motion": "Se 81%, Hg 17%"}, {"frequency_cm-1": 156, "symmetry": "A1", "allowed_in": "Raman and infrared", "gruneisen_parameter": 1.1, "slope_cm-1_per_GPa": 2.6, "kinetic_energy_and_motion": "Ga 39%, As 24%, Hg 21%"}, {"frequency_cm-1": 185, "symmetry": "A1", "allowed_in": "Raman and infrared", "gruneisen_parameter": 0.92, "slope_cm-1_per_GPa": 2.4, "kinetic_energy_and_motion": "Ga 49%, As 36%, Se 15%"}, {"frequency_cm-1": 224, "symmetry": "A1", "allowed_in": "Raman and infrared", "gruneisen_parameter": 1.32, "slope_cm-1_per_GPa": 4.2, "kinetic_energy_and_motion": "As 88%"}, {"frequency_cm-1": 249, "symmetry": "A1", "allowed_in": "Raman and infrared", "gruneisen_parameter": 1.29, "slope_cm-1_per_GPa": 4.6, "kinetic_energy_and_motion": "Ga 52%, As 35%; stretches Ga–As"}, {"frequency_cm-1": 256, "symmetry": "E", "allowed_in": "Raman and infrared", "gruneisen_parameter": 1.51, "slope_cm-1_per_GPa": 5.5, "kinetic_energy_and_motion": "As 51%, Ga 49%; stretches Ga–As"}, {"frequency_cm-1": 256, "symmetry": "A1", "allowed_in": "Raman and infrared", "gruneisen_parameter": 1.21, "slope_cm-1_per_GPa": 4.4, "kinetic_energy_and_motion": "Ga 55%, As 31%; stretches Ga–As"}, {"frequency_cm-1": 258, "symmetry": "E", "allowed_in": "Raman and infrared", "gruneisen_parameter": 1.45, "slope_cm-1_per_GPa": 5.3, "kinetic_energy_and_motion": "As 50%, Ga 50%; stretches Ga–As"}, {"frequency_cm-1": 260, "symmetry": "E", "allowed_in": "Raman and infrared", "gruneisen_parameter": 1.42, "slope_cm-1_per_GPa": 5.3, "kinetic_energy_and_motion": "Ga 50%, As 49%; stretches Ga–As"}, {"frequency_cm-1": 263, "symmetry": "E", "allowed_in": "Raman and infrared", "gruneisen_parameter": 1.35, "slope_cm-1_per_GPa": 5.1, "kinetic_energy_and_motion": "Ga 51%, As 49%; stretches Ga–As"}, {"frequency_cm-1": 271, "symmetry": "A1", "allowed_in": "Raman and infrared", "gruneisen_parameter": 1.07, "slope_cm-1_per_GPa": 4.2, "kinetic_energy_and_motion": "Ga 51%, As 49%; stretches Ga–As"}, {"frequency_cm-1": 277, "symmetry": "A1", "allowed_in": "Raman and infrared", "gruneisen_parameter": 1.08, "slope_cm-1_per_GPa": 4.3, "kinetic_energy_and_motion": "Ga 53%, As 34%; stretches Ga–As"}], "bulk_modulus_GPa": 70, "percent_change_of_axes_for_1_percent_of_volume": {"a": 0.36, "c": 0.28}}, "structure": {"cell": {"a": 4.026, "c": 50.365}, "sites": [["Hg", "3a", 0, 0, 0], ["Ga", "3a", 0, 0, 0.1949], ["Ga", "3a", 0, 0, 0.3992], ["Ga", "3a", 0, 0, 0.5925], ["Ga", "3a", 0, 0, 0.7971], ["As", "3a", 0, 0, 0.0503], ["As", "3a", 0, 0, 0.2436], ["As", "3a", 0, 0, 0.4479], ["As", "3a", 0, 0, 0.8457], ["Se", "3a", 0, 0, 0.6402]], "relaxed_in": "r²SCAN+rVV10", "starting_structure": "a calculated one, made by putting other elements into a structure from the Materials Project or the Crystallography Open Database and relaxing it with the learned potential PET-OMat"}, "ground_state": {"method": "r²SCAN+rVV10", "program": "dft", "energy_above_hull_meV_per_atom": 17, "magnetic_order": "none"}, "notes_on_the_results": {"notes": ["In its harmonic spectrum, by frozen waves, a mode at Γ or on the zone's boundary is too soft, beside the calculation's noise, to be sure of its frequency or that it's real."]}, "run_times": {"this_property": ["r²SCAN+rVV10 relaxation in a fixed cell, 5 runs (10 atoms, 196 k-points): from 8 s (2 steps) to 21 s (5 steps) on 16 vCPUs (AMD EPYC), summing to 73 s.", "r²SCAN+rVV10 finite-difference Γ-point phonons with their ground state, 4 runs (10 atoms): from 2.0 min (196 k-points) to 5.5 min (675 k-points) on 16 vCPUs (AMD EPYC), summing to 18 min.", "Together these used 5.1 vCPU-hours."]}}